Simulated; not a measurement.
{"defect": "F in place of O", "place": "4.5 Å from the electrode's outer plane at interface 1, in the monoclinic HfO₂", "stack": "monoclinic HfO₂(010) between TiN(001) electrodes with 7.5 more O per nm²", "series": ["F in place of O, in a stack of monoclinic HfO₂(010) between TiN(001) electrodes with 7.5 more O per nm², by its depth"], "model": "The clean cell has 304 atoms and an area of 107 Å², with sides of 10.6 and 10.7 Å. It repeats the electrode and the oxide with no vacuum, so it's a shorted capacitor with two interfaces, whose outer planes of metal are 21.9 Å apart. The electrode is 5 atomic planes of rock-salt TiN(001). It's strained by +2.5% and −3.0% in the plane, to fit the oxide, which has r²SCAN's lattice. The oxide has 8 O atoms beyond its formula for each interface. From interface 1 to 2, its planes of 8 cations have 16, 16, 16, 16, 16, 16, 16 and 16 O atoms before, between and after them. The learned potential PET-MAD annealed its faces from 2200 K, with springs that kept the electrode whole and the layers from mixing. r²SCAN took the lowest of 3 such stacks, tried 14 local disturbances on it (none of the last round lowered it by over 0.06 eV), and relaxed its atoms and period. It is one model, and a real interface has many structures.", "method": "Plane-wave PAW DFT, with waves that fade out about a cutoff of 510 eV and end at 561, a shifted 2×2×1 k-mesh and 0.2 eV of Gaussian smearing, extrapolated to none. The meta-GGA r²SCAN and the screened hybrid HSE06 each relaxed all the atoms, and the meta-GGA LAK is a single point on r²SCAN's structures. Each functional's last run had a search for lower electronic states, and a free spin unless a note says otherwise. A hybrid gives the oxide the widest gap of these, and is the least suited to the metal. The learned potential PET-MAD relaxed 13 starts at this site. r²SCAN relaxed 2 of the resulting forms, and then the lowest with its ions moved as for a higher and a lower charge. HSE06 began from r²SCAN's lowest, from any near rival of another charge, and with those moves if a level lay near the Fermi level. Before r²SCAN's lowest form was chosen, another learned potential relaxed 64 distortions of the best so far, which gave no new form to try. The lattice is the clean stack's. Every formation energy includes r²SCAN's step to a 4×4×1 mesh, which is −0.04 eV. The oxide's band edges are its bulk's in the same functional, lined up by the potential at its inner atoms. The cell is neutral, so any charge on the defect comes from the electrodes, whose Fermi level sets it. Every value is for this cell's 9.4 × 10¹³ defects per cm², with no correction to a lone defect. Inside the oxide that density favours smaller charges, lowers a positive defect's levels and raises a negative one's. No value has vibrations or temperature.", "known_errors": "Against 10 measured barriers for electrons, in stacks with stoichiometric interfaces, HSE06 was 1.34 eV off on average (42% of their size), mostly too low. That failed our check, as it did no better between like cases than predicting no change. Against 8 measured barriers for electrons, in stacks with oxidised interfaces, HSE06 was 0.80 eV off on average (25% of their size), mostly too low. That failed our check, as it did no better between like cases than predicting no change. A defect's shift of the barrier had the measured sign in 9 of 9 cases in HSE06, as a median over sites, though 7 of those medians were under 0.1 eV. No formation energy or size of a shift was checked. Where this model's barriers differ from a real gate's, a defect inside the oxide can take another charge there, and its energy differs by about its charge times that. In r²SCAN, doubling the cell's area (at one k-point) lowered the formation energies of charged defects inside the oxide by 0.07 to 0.21 eV in HfO₂ (four cases, averaging 3.5% of their mean size) and by 0.4 to 0.5 eV in SiO₂ (three, 23%). It moved two in amorphous Al₂O₃ by −0.1 and +0.7 eV, the second of which had rebuilt the small cell's glass, and two at an interface by up to 0.06 eV. A harder search, from other random starts, agreed within 0.02 eV in 22 of 23 sampled cases, and lowered one O vacancy in a glass by 1.4 eV (23%). Both used only PET-MAD. Further starts from another learned potential lowered 5 of 50 cases by over 0.1 eV, by a median of 0.4 eV (19%) and up to 4.8, and the method says whether this case had those. No search annealed, so a lower form can still be missed, above all in a glass.", "notes": ["In HSE06 and r²SCAN the bonding also changed over 5 Å from the defect (N99–Ti103 and N100–Ti103), which is particular to this model, and the bands' shifts include that dipole."], "conventions": "A formation energy exchanges atoms with F₂ molecules and O₂ molecules. Edges and peaks count from the Fermi level, and the near atoms' places from the defect, with z rising through the oxide from interface 1 to 2. The barrier runs from the Fermi level to the oxide's conduction edge, and HSE06's is for its own relaxed stack. The bands' shift fades towards a far electrode because the two are shorted. The barrier's shift follows that of the bands back to the nearer interface, and a positive one raises the electrode's effective work function. A peak is one in the density of Kohn–Sham states on the oxide's atoms near the defect, between −5 and +2.8 eV, and isn't a charge transition level. An orbital of both spins that lay wholly on those atoms would count as two states.", "the_site_in_the_clean_stack_in_r²SCAN": [{"atom": "O146", "bonds_angstrom": ["Hf 2.07", "Hf 2.08", "Hf 2.11"], "bader_charge": -1.34}], "formation_energy_eV": {"LAK": -0.52, "r²SCAN": -0.47}, "electron_barrier_of_the_clean_interface_eV": {"HSE06": 2.16, "LAK": 2.04, "r²SCAN": 1.93}, "shift_of_that_barrier_eV": {"LAK": -0.31}, "agreement_of_the_functionals": {"formation_energy": "the same sign in all, with a spread of 0.12 eV, or 26% of its mean size", "shift_of_the_barrier": "the same sign in all, with a spread of 0.01 eV, or 3% of its mean size"}, "relaxed_structure": {"HSE06": {"bonds_angstrom": {"F305": {"Hf158": 2.19, "Hf156": 2.26, "Hf136": 2.3}}, "new_bonds_between_host_atoms_angstrom": {"N99–Ti103": 2.42, "N100–Ti103": 2.38}, "broken_bonds_angstrom": {"N106–Ti118": 2.82}, "largest_move_of_a_host_atom_angstrom": {"within 5 Å": 0.3, "beyond": 0.41}, "near_atoms_angstrom": {"F305": [0.0, 0.0, 0.0], "Hf158": [1.3, 0.94, 1.49], "Hf156": [-1.44, -1.43, 1.0], "Hf136": [1.29, -1.49, -1.19], "O140": [-0.31, -2.45, -0.4], "O168": [-0.17, -0.45, 2.46], "O141": [2.55, -0.06, -0.15], "O142": [-2.66, -0.02, -0.02], "O138": [-1.11, 2.56, -0.17], "O150": [1.6, 2.38, 0.01], "O296": [0.81, -0.34, -2.75], "Hf130": [-2.25, 1.45, -1.52], "O293": [-1.66, -0.24, -2.63], "O126": [-0.54, 1.97, -2.49], "O151": [2.33, -2.53, 0.24], "O174": [0.27, 2.03, 2.85], "O171": [2.47, -0.46, 2.54]}}, "r²SCAN": {"bonds_angstrom": {"F305": {"Hf158": 2.2, "Hf156": 2.27, "Hf136": 2.3}}, "new_bonds_between_host_atoms_angstrom": {"N99–Ti103": 2.38, "N100–Ti103": 2.44}, "largest_move_of_a_host_atom_angstrom": {"within 5 Å": 0.26, "beyond": 0.39}}}, "electrons": {"HSE06": {"oxide_edges_nearest_the_defect_in_the_clean_stack_eV": {"valence": -3.52, "conduction": 2.16}, "those_edges_as_the_layer_of_defects_shifts_them_eV": {"valence": -3.67, "conduction": 2.01}, "peaks_that_it_adds_in_that_gap": "none found", "bader_electrons_gained_by_the_electrode": 0.38, "bader_charges": {"F305": -0.82, "Hf158": 2.77, "Hf156": 2.79, "Hf136": 2.75}, "their_changes_from_the_clean_stack": {"Hf158": 0.01, "Hf156": 0.02, "Hf136": -0.02}, "spin_on_the_near_atoms_muB": 0.0, "shift_of_the_oxide's_bands_eV_by_distance_from_that_interface": {"5 Å": -0.16, "9 Å": -0.19, "12 Å": -0.16, "15 Å": -0.12, "18 Å": -0.08}}, "LAK": {"oxide_edges_nearest_the_defect_in_the_clean_stack_eV": {"valence": -2.76, "conduction": 2.04}, "those_edges_as_the_layer_of_defects_shifts_them_eV": {"valence": -2.91, "conduction": 1.89}, "peaks_that_it_adds_in_that_gap": "none found", "bader_electrons_gained_by_the_electrode": 0.39, "bader_charges": {"F305": -0.82, "Hf158": 2.77, "Hf156": 2.8, "Hf136": 2.75}, "their_changes_from_the_clean_stack": {"Hf158": 0.0, "Hf156": 0.01, "Hf136": -0.02}, "spin_on_the_near_atoms_muB": 0.0, "shift_of_the_oxide's_bands_eV_by_distance_from_that_interface": {"5 Å": -0.16, "9 Å": -0.19, "12 Å": -0.15, "15 Å": -0.1, "18 Å": -0.06}}, "r²SCAN": {"oxide_edges_nearest_the_defect_in_the_clean_stack_eV": {"valence": -2.65, "conduction": 1.93}, "those_edges_as_the_layer_of_defects_shifts_them_eV": {"valence": -2.8, "conduction": 1.79}, "peaks_that_it_adds_in_that_gap": "none found", "bader_electrons_gained_by_the_electrode": 0.37, "bader_charges": {"F305": -0.81, "Hf158": 2.73, "Hf156": 2.75, "Hf136": 2.69}, "their_changes_from_the_clean_stack": {"Hf158": 0.01, "Hf156": 0.01, "Hf136": -0.02}, "spin_on_the_near_atoms_muB": 0.0, "shift_of_the_oxide's_bands_eV_by_distance_from_that_interface": {"5 Å": -0.15, "9 Å": -0.18, "12 Å": -0.15, "15 Å": -0.1, "18 Å": -0.06}}}, "run_times": ["search of the defect's forms with the learned potential PET-MAD (304 atoms): 113 s on 16 vCPUs (Intel Xeon).", "relaxation with r²SCAN, 2 runs (304 atoms): 142 to 4,124 s each on 16 vCPUs (AMD EPYC, Intel Xeon).", "single point with r²SCAN, 4 runs (304 atoms): 328 to 2,074 s each on 32 vCPUs (AMD EPYC, AMD EPYC 9755).", "relaxation with r²SCAN, 4 runs (304 atoms): 898 to 1,368 s each on 32 vCPUs (AMD EPYC 9755).", "relaxations with a learned potential, and not DFT (304 atoms): 13 s on one shared H100.", "single point with HSE06, 2 runs (304 atoms): 528 to 545 s each on one H200.", "relaxation with HSE06 (304 atoms): 57 s on one H200.", "relaxation with HSE06 (304 atoms): 2,668 s on 60 vCPUs (AMD EPYC).", "single point with HSE06 (304 atoms): 398 s on one H100.", "relaxation with HSE06 (304 atoms): 2,124 s on 32 vCPUs (Intel Xeon).", "single point with LAK, 2 runs (304 atoms): 719 to 2,043 s each on 32 vCPUs (AMD EPYC, AMD EPYC 9755)."]}